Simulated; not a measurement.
{"formula": "Al2SiS", "space_group": "I-42d", "property": "elastic stiffness", "method": {"name": "r²SCAN, from the stresses under strains of about 1% with the atoms relaxed, at 0 K", "program": "dft", "known_error": "In our tests of r²SCAN on semiconductors and insulators without moments, the bulk modulus was typically 6% from the measured one (167 crystals), and the shear modulus 4%, mostly too high (57)."}, "notes": ["The constants are the independent ones, in Voigt's notation, with x along a and y in the plane of a and b.", "The first three moduli are a polycrystal's, as Hill's means of Reuss's and Voigt's bounds, and they give the sound speeds and the Debye temperature. The hydrostatic bulk modulus is a single crystal's, in the limit of zero pressure. The minimum conductivity is Cahill's estimate of what vibrations alone would carry in the same solid fully disordered, at high temperature, and isn't the crystal's.", "An elastically stable crystal can still have unstable vibrations.", "The remaining notes are on the crystal's structure and ground state.", "The gap in r²SCAN is typically 20 to 30% too narrow, by our tests."], "values": {"bulk_modulus_GPa": 71.5, "shear_modulus_GPa": 38.4, "young_modulus_GPa": 97.7, "poisson_ratio": 0.27, "elastically_stable": true, "elastic_constants_GPa": {"C11": 103, "C12": 58.5, "C13": 52.2, "C33": 111, "C44": 48.9, "C66": 53.9}, "density_g_per_cm3": 2.19, "hydrostatic_bulk_modulus_GPa": 71.5, "bulk_modulus_bounds_GPa": [71.5, 71.5], "shear_modulus_bounds_GPa": [36.2, 40.7], "universal_anisotropy_index": 0.62, "bulk_over_shear_modulus": 1.86, "young_moduli_along_x_y_z_GPa": [63.9, 63.9, 77.7], "linear_compressibilities_along_x_y_z_per_TPa": [4.72, 4.72, 4.56], "longitudinal_sound_speed_km_per_s": 7.49, "transverse_sound_speed_km_per_s": 4.19, "mean_sound_speed_km_per_s": 4.66, "debye_temperature_K": 498, "minimum_lattice_thermal_conductivity_W_per_m_K": 1.1}, "structure": {"cell": {"a": 5.545, "c": 11.265}, "sites": [["Al", "8d", 0.2469, 0.25, 0.125], ["Si", "4a", 0, 0, 0], ["S", "4b", 0, 0, 0.5]], "relaxed_in": "r²SCAN", "starting_structure": "a calculated one from the Alexandria database"}, "ground_state": {"method": "r²SCAN", "program": "dft", "energy_above_hull_meV_per_atom": 77, "magnetic_order": "none"}, "run_times": {"this_property": ["r²SCAN relaxation in a fixed cell for the elastic constants, 4 runs (8 atoms, 147 k-points, 4 steps): 10 to 33 s each on 4 vCPUs, summing to 85 s."]}}